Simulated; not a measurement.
{"formula": "RbLiCuBr4", "space_group": "P-1", "property": "relaxed structure and formation energy", "method": {"name": "r²SCAN+rVV10", "program": "dft"}, "notes": ["The hull is built from a list of measured and predicted phases of these elements, in the same method. Most of those were relaxed by a learned potential and then loosely by DFT, which in a few left the potential's cell as it was.", "In our tests the cohesive energies of 22 transition metals missed by 0.4 eV per atom on average, and a compound carries its elements' errors in proportion.", "A label such as Br1 counts that element's sites, in the structure's order.", "The formation energy is relative to bcc Rb, bcc Li, fcc Cu and solid Br₂.", "Our list of phases has no other structure of this formula, so none was compared.", "Its gap is called direct or indirect in the zone of the magnetic cell, which is twice as large as the crystal's primitive cell and folds its bands.", "Without a U, the gap in r²SCAN+rVV10 of a compound with moments on an open d shell can be several times too narrow.", "r²SCAN+rVV10 can choose the wrong magnetic order, or give one to a crystal that really has none."], "values": {"formation_energy_eV_per_atom": -1.211, "energy_above_hull_meV_per_atom": 50, "cohesive_energy_eV_per_atom": 3.0, "band_gap_eV": 0.67, "gap_is_direct": false, "least_direct_gap_eV": 0.73, "density_g_per_cm3": 3.93, "volume_Å3_per_atom": 28.7, "magnetic_order": "antiferromagnetic", "kind_of_order_is_decided_in_this_method": true, "net_moment_μB_per_formula_unit": 0.0, "dimensions_of_bonding": 3, "is_polar": false, "nearest_neighbours_Å": {"Cu–Br": 2.37, "Li–Br": 2.56, "Rb–Br": 3.48}, "neighbours": {"Rb": "10 Br at 3.48 to 4.14 Å and 2 Cu at 3.87 and 3.94 Å [1 more Br at 4.29 Å]", "Li": "6 Br (4 at 2.56 to 2.66 and 2 at 3.05 to 3.34 Å) and 2 Cu at 3.28 Å [LiBr₆ octahedron, uneven bonds, angles 80 to 103°]", "Cu": "4 Br (2 at 2.37, 1 at 2.38 and 1 at 2.39 Å) [CuBr₄, with angles of 97, 100, 132 and 133°]", "Br1": "1 Cu at 2.37 Å, 2 Li at 2.56 and 3.34 Å and 2 Rb at 3.53 and 3.57 Å", "Br2": "1 Cu at 2.38 Å, 1 Li at 2.66 Å and 3 Rb (1 at 3.51, 1 at 3.58 and 1 at 4.14 Å)", "Br3": "1 Cu at 2.39 Å, 1 Li at 2.62 Å and 3 Rb (1 at 3.54, 1 at 3.75 and 1 at 3.77 Å)", "Br4": "1 Cu at 2.37 Å, 2 Li at 2.58 and 3.05 Å and 2 Rb at 3.48 and 4.04 Å"}, "lowest_mixture_of_other_formulas": [{"formula": "RbCuBr3", "space_group": "I4/mcm", "share_of_atoms": 0.714, "formation_energy_eV_per_atom": -1.071, "structure_is_from": "OQMD"}, {"formula": "LiBr", "space_group": "Fm-3m", "share_of_atoms": 0.286, "formation_energy_eV_per_atom": -1.736, "structure_is_from": "the Materials Project"}], "energy_above_that_mixture_meV_per_atom": 50}, "structure": {"cell": {"a": 6.55, "b": 7.566, "c": 8.819, "alpha": 105.3, "beta": 104.52, "gamma": 95.61}, "sites": [["Rb", "2i", 0.2024, 0.1805, 0.3637], ["Li", "2i", 0.199, 0.361, 0.864], ["Cu", "2i", 0.3439, 0.6911, 0.2159], ["Br", "2i", 0.0813, 0.7775, 0.0236], ["Br", "2i", 0.1277, 0.6392, 0.3859], ["Br", "2i", 0.3585, 0.0722, 0.7377], ["Br", "2i", 0.4818, 0.5705, 0.8001]], "relaxed_in": "r²SCAN+rVV10", "before_relaxation": {"source": "a calculated one from the Alexandria database", "space_group": "P2_1/m", "cell": {"a": 6.554, "b": 7.639, "c": 9.444, "beta": 105.58}, "sites": [["Rb", "2e", 0.2453, 0.25, 0.0898], ["Li", "2e", 0.3235, 0.25, 0.6767], ["Cu", "2e", 0.8241, 0.25, 0.6807], ["Br", "2e", 0.5184, 0.25, 0.4793], ["Br", "2e", 0.6586, 0.25, 0.8947], ["Br", "4f", 0.0749, 0.0139, 0.7304]]}}, "notes_on_the_results": {"notes": ["A learned potential took the first steps in at least one of the crystal's relaxations, and DFT finished the one that gave this structure. No distortion of lower symmetry was looked for, except any that an order of spins or orbitals brings, so the crystal may be unstable against one.", "The crystal's relaxation began in space group P2_1/m with 14 atoms in the primitive cell, and didn't keep that symmetry.", "Through its 6 Br, Li shares edges with 2 Li and 3 Cu. Through its 4 Br, Cu shares edges with 3 Li. That count leaves out Rb."], "on_the_method": {"known_error": "On compounds with a large volume per atom in our tests, it missed measured formation enthalpies by 0.06 eV per atom and volumes by 1.7% on average. Its competing phases and elements may have used any of our builds. Put on one zero, their energies agreed within 0.13 meV per atom in nine of ten, but about one magnetic run in fifty ended in another state."}}, "run_times": {"relaxation_and_ground_state": ["The learned potential PET-MAD, first guess at the structure, which DFT may not use (14 atoms): 11 s on 4 vCPUs (AMD EPYC).", "r²SCAN+rVV10 single point, 3 runs (14 atoms): from 5 s (30 k-points, light settings) to 11 s (24 k-points, spin-polarised) on 4 vCPUs (AMD EPYC), summing to 26 s.", "r²SCAN+rVV10 single point, 43 runs (spin-polarised): from 4 s (14 atoms, 30 k-points, light settings) to 33 s (28 atoms, 48 k-points) on 16 vCPUs, summing to 6.4 min.", "r²SCAN+rVV10 relaxation, 8 runs (spin-polarised): from 5 s (14 atoms, 24 k-points, 2 steps) to 7.1 min (28 atoms, 48 k-points, 17 steps) on 16 vCPUs, summing to 8.8 min.", "r²SCAN+rVV10 single point, 16 runs (spin-polarised, light settings): from 61 s (14 atoms, 48 k-points) to 2.3 min (28 atoms, 24 k-points) on 4 vCPUs (Intel Xeon), summing to 24 min.", "r²SCAN+rVV10 single point, 3 runs (28 atoms, 56 k-points, spin-polarised): 52 s to 2.4 min each on 16 vCPUs (Intel Xeon), summing to 5.0 min.", "r²SCAN+rVV10 relaxation, 2 runs (28 atoms, 32 k-points, spin-polarised): 42 s (2 steps) and 2.0 min (7 steps) on 16 vCPUs (Intel Xeon).", "r²SCAN+rVV10 single point with band energies, 2 runs (28 atoms, 56 k-points, spin-polarised): 2.0 min (bands at 133 k-points) and 2.3 min (bands at 29 k-points) on 16 vCPUs (Intel Xeon).", "Together these used 8.9 vCPU-hours."]}}